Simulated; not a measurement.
{"formula": "Pd2Se3", "space_group": "Cmcm", "property": "Bader charges", "method": {"name": "r²SCAN+rVV10, with Bader's analysis of the density", "program": "our DFT code", "known_error": "In our tests on over 100 crystals, our DFT code's and VASP's mean charges of an element differed by 0.01 e in the median, and by about 0.3 e at most, in perchlorates, where our DFT code's match a calculation with all the electrons."}, "notes": ["Sites are numbered by element in the order of the structure's list, and are given only where an element's atoms differ by 0.05 e or more.", "A Bader charge is not an oxidation state: in a salt it's usually smaller, and in an alloy it also counts how the atoms share the space.", "Our own script averages the atoms' charges, and gives any maximum of the density on a bond between two like atoms of a non-metal or metalloid to those atoms."], "caution": "The crystal's structure or ground state is in some doubt; see the notes after the results.", "values": {"mean_charges_e": {"Pd": 0.17, "Se": -0.11}, "charges_of_unlike_sites_e": {"Se1": -0.21, "Se2": -0.06}, "mean_basin_volumes_Å3": {"Pd": 18.5, "Se": 25.6}}, "structure": {"cell": {"a": 6.091, "b": 12.762, "c": 5.851}, "sites": [["Pd", "8d", 0.25, 0.25, 0], ["Se", "4c", 0, 0.1435, 0.25], ["Se", "8g", 0.1949, 0.4011, 0.25]], "relaxed_in": "r²SCAN+rVV10", "starting_structure": "a calculated one from the Open Quantum Materials Database"}, "ground_state": {"method": "r²SCAN+rVV10", "program": "our DFT code", "energy_above_hull_meV_per_atom": 27, "magnetic_order": "none"}, "notes_on_the_results": {"notes": ["The remaining notes are on the crystal's structure and ground state.", "In r²SCAN+rVV10, a gap as narrow as this crystal's is often half the real one, or less."]}, "run_times": {"this_property": ["Our DFT code, r²SCAN+rVV10 single point with Bader charges (10 atoms, 200 k-points): 29 s on 4 vCPUs (AMD EPYC)."]}}